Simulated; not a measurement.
{"material": "amorphous SiO₂/largely crystalline HfO₂ with an oxide layer of V, at 3.6×10¹⁴ cations/cm²", "family": "thinner and thicker dipole layers between amorphous silica and largely crystalline hafnia", "design": {"dopant": "V", "codopant": null, "share": 50, "cations": 4}, "added_cations_1e14_per_cm2": {"V": 3.63}, "method": "Learned potentials made this structure. NEP89 quenched the two films, and PET-MAD relaxed them, and then, with every mass set to 25 u, melted the middle of the stack at 5000 K, held it at 3200 K for 4.5 ps, cooled it to 1400 K in 9 ps and then to 100 K, and relaxed it. r²SCAN at 500 eV (PAW, Γ point, dipole correction) then relaxed it for up to 12 steps, towards 0.12 eV/Å. Atoms tagged 0 stayed where the potentials put them, and those tagged 2 moved as one body. The undoped stacks' and crystalline oxides' values were calculated beforehand in the DFT code, with the same PAW files. A threshold shift is the vacuum step of a blank, which is the same stack with a layer of HfO₂, less this stack's. The blank's layer has as many cations as this one. What HSE06 adds to the blank is taken from a blank with eight. No cell was tested for whether bonds still join the silica to the hafnia.", "check_against_measurements": "At this dose the method failed its check. With La, Al and Y, mean shifts from the blank were 0.165 V off, where predicting no shift gives 0.166, though the three came out in the measured order. From the stack with no layer, which wasn't the check's zero, they were 0.05 V off. The measured values were interpolated or scaled from other doses, and the other elements and quantities are unchecked at this one. No measured shift was compared for V.", "limits": "There is no silicon channel, gate metal or fixed charge, and the layer was put at the interface by hand. The potentials have no explicit long-range electrostatics. PET-MAD's energies favour large dipoles more than r²SCAN's do, so it probably exaggerates differences between layers. The slab's free faces can set its gap. The melt's height is fixed by an assumed volume for each oxide, which the added thickness mostly repeats.", "note": "This is one small glass. Its step scatters from glass to glass by 0.6 to 1.2 V, depending on the layer, so only the mean of many is a prediction. A state's shares are as the DFT code divides it among the atoms, and another division would give other shares.", "zero_of_the_shifts": "The blank only adds HfO₂ to HfO₂, which should shift nothing, yet its vacuum step lies 0.21 ± 0.05 V from that of the stack with no layer, for an unknown cause. So the zero of these shifts is unsure by about that much, and those from the blank were mostly more negative than the measured ones. This layer's mean shift is negative from the blank and positive from the stack with no layer, so the calculation doesn't show which way it moves a threshold.", "threshold_shift_of_all_cells_V": {"mean": -0.183, "standard_error": 0.064, "cells": 127, "mean_from_the_stack_with_no_layer": 0.032}, "r2SCAN": {"vacuum_step_hafnia_less_silica_eV": -0.833, "slab_gap_eV": 2.31, "highest_filled_state_shares": {"O": 0.95, "Si": 0.0, "Hf": 0.05, "V": 0.0}, "lowest_empty_state_shares": {"O": 0.26, "Si": 0.01, "Hf": 0.03, "V": 0.7}, "threshold_shift_V": -0.396, "largest_force_left_eV_per_angstrom": 0.797, "dopants": {"V": {"effective_coordination_number": 3.83, "oxygen_bond_angstrom": 1.712, "share_of_its_oxygens_on_Si": 0.13, "share_of_its_oxygens_on_Hf": 0.73}}, "Si_O_Si_bridges": 46, "oxygens_on_one_Si": 4, "O_O_bonds": 0}, "structure_from_the_learned_potentials": {"cell_angstrom": [10.5, 10.5, 28.0], "elements": "O Si Si O O O Si O O O O Si O Si Si O Si Si O O O Si Si O O O O O O O O O Si O O O Si Si O O O Si O O O O Si O Si O Si O O O O Si O O Si Si O O Si Si O O Si O Si O O O Hf O O Hf O O Hf O O O Hf Hf Hf O O Hf O O Hf O O Hf O O O Hf O O O O O O Hf Hf O O O O O O O O O O O Hf Hf O O O O O O Hf Hf O O Hf O O Hf Hf Hf O O O O Hf O Hf Hf Hf O V O V O O O O V V O O O O", "tags": "11011110011110101111101110110111100101000000001100000110011111001001000012212211222112212211122211111112211121121222122111212212221122222111122111111111111111", "positions_angstrom": [[1.652, 2.678, 9.505], [1.972, 8.211, 9.244], [0.545, 3.571, 8.718], [0.589, 2.695, 11.949], [10.297, 4.48, 9.932], [8.29, 2.646, 11.786], [4.817, 2.233, 11.471], [4.433, 6.752, 5.131], [5.133, 9.379, 5.627], [8.748, 9.654, 10.467], [4.863, 5.502, 9.371], [9.435, 5.62, 10.786], [9.615, 0.572, 12.526], [8.955, 9.348, 6.767], [5.81, 9.909, 11.869], [5.259, 4.156, 5.187], [9.697, 7.097, 13.475], [8.813, 9.718, 12.09], [10.489, 1.926, 15.473], [5.026, 1.811, 9.91], [8.054, 5.167, 11.583], [8.358, 6.497, 8.021], [2.048, 9.508, 11.211], [5.822, 3.434, 11.902], [3.285, 2.707, 11.655], [4.256, 7.725, 7.568], [8.934, 6.597, 9.552], [10.164, 6.228, 12.115], [6.817, 6.023, 7.945], [5.197, 0.871, 12.321], [9.617, 8.572, 12.795], [7.252, 9.754, 12.543], [5.909, 0.618, 9.254], [9.848, 2.943, 7.743], [9.446, 10.3, 7.981], [2.326, 9.044, 12.75], [4.066, 5.213, 5.565], [1.864, 2.205, 11.053], [5.896, 3.523, 7.597], [5.955, 1.586, 5.672], [10.474, 4.151, 5.454], [6.244, 3.152, 6.051], [1.408, 8.662, 7.804], [2.59, 8.597, 5.564], [10.284, 9.016, 5.842], [8.441, 7.936, 7.341], [7.28, 3.802, 11.283], [9.837, 1.46, 10.059], [6.064, 0.06, 6.285], [7.864, 3.404, 5.865], [1.165, 8.214, 6.271], [2.559, 4.74, 5.117], [1.379, 4.453, 7.62], [7.454, 1.056, 9.144], [1.859, 0.59, 11.176], [1.242, 4.994, 6.069], [0.971, 6.608, 6.1], [2.5, 6.674, 9.153], [9.708, 1.912, 11.629], [8.887, 0.345, 9.376], [5.831, 9.843, 10.268], [7.071, 3.935, 9.686], [9.262, 3.897, 6.529], [3.867, 6.323, 8.358], [3.134, 9.122, 10.014], [5.434, 0.229, 7.785], [4.122, 8.143, 5.97], [0.905, 8.566, 10.462], [6.134, 4.733, 8.658], [9.126, 5.378, 7.171], [7.634, 10.082, 6.128], [3.843, 5.244, 7.164], [3.672, 2.384, 17.74], [5.522, 7.624, 21.066], [5.52, 10.347, 20.873], [0.202, 2.238, 17.528], [9.021, 7.623, 21.065], [7.273, 5.137, 22.827], [0.422, 7.937, 16.483], [5.667, 3.608, 17.391], [9.024, 10.346, 20.873], [0.271, 2.696, 22.877], [9.021, 3.844, 22.454], [9.058, 5.475, 18.609], [5.354, 5.246, 18.636], [3.77, 5.138, 22.828], [9.019, 2.372, 21.065], [7.379, 7.169, 16.008], [3.77, 7.946, 22.88], [7.271, 2.696, 22.883], [8.893, 10.131, 18.835], [0.19, 1.084, 19.219], [9.074, 6.998, 17.132], [9.023, 9.093, 22.456], [0.272, 7.945, 22.879], [0.272, 10.388, 22.83], [3.841, 3.862, 19.115], [2.153, 5.189, 18.727], [9.007, 0.816, 17.175], [7.285, 9.015, 18.505], [3.765, 7.638, 14.953], [7.274, 0.954, 19.303], [7.981, 0.59, 14.648], [0.27, 5.138, 22.828], [2.022, 3.843, 22.454], [6.05, 0.35, 15.322], [3.774, 6.468, 19.168], [9.45, 3.721, 17.965], [7.271, 10.386, 22.83], [4.212, 10.274, 14.568], [4.955, 8.683, 12.542], [9.023, 5.097, 20.87], [1.728, 3.509, 17.785], [2.022, 10.346, 20.873], [5.522, 5.098, 20.872], [5.522, 2.372, 21.067], [5.64, 6.743, 17.124], [5.522, 3.844, 22.454], [7.271, 6.508, 21.354], [8.249, 6.889, 14.223], [3.597, 5.276, 16.926], [0.314, 6.057, 19.295], [2.022, 2.372, 21.065], [5.324, 0.819, 17.099], [3.771, 2.696, 22.88], [3.771, 1.257, 21.356], [3.62, 7.501, 17.093], [7.272, 7.945, 22.882], [2.02, 5.097, 20.871], [2.022, 9.093, 22.455], [5.162, 4.818, 14.728], [3.562, 2.785, 15.709], [0.27, 6.508, 21.353], [5.522, 9.094, 22.456], [0.27, 1.257, 21.355], [2.021, 7.624, 21.063], [3.771, 10.387, 22.831], [6.496, 2.44, 15.067], [7.558, 4.973, 16.044], [2.067, 10.061, 18.539], [3.814, 0.982, 19.238], [7.27, 1.258, 21.356], [3.771, 6.508, 21.354], [5.682, 10.204, 18.782], [3.974, 9.008, 18.465], [3.491, 4.458, 15.331], [2.19, 8.985, 16.723], [6.271, 3.931, 15.761], [0.3, 7.092, 14.662], [1.734, 6.655, 17.342], [10.147, 9.571, 15.48], [7.206, 5.923, 19.208], [3.748, 8.859, 13.799], [9.431, 0.586, 15.48], [0.15, 9.115, 18.336], [6.593, 9.0, 15.71], [2.049, 1.097, 17.351], [2.275, 4.85, 14.401]]}, "structure_after_r2SCAN": {"cell_angstrom": [10.5, 10.5, 28.0], "elements": "O Si Si O O O Si O O O O Si O Si Si O Si Si O O O Si Si O O O O O O O O O Si O O O Si Si O O O Si O O O O Si O Si O Si O O O O Si O O Si Si O O Si Si O O Si O Si O O O Hf O O Hf O O Hf O O O Hf Hf Hf O O Hf O O Hf O O Hf O O O Hf O O O O O O Hf Hf O O O O O O O O O O O Hf Hf O O O O O O Hf Hf O O Hf O O Hf Hf Hf O O O O Hf O Hf Hf Hf O V O V O O O O V V O O O O", "tags": "11011110011110101111101110110111100101000000001100000110011111001001000012212211222112212211122211111112211121121222122111212212221122222111122111111111111111", "positions_angstrom": [[1.633, 2.645, 9.486], [1.987, 8.224, 9.24], [0.545, 3.571, 8.718], [0.603, 2.686, 11.942], [10.279, 4.452, 9.905], [8.308, 2.621, 11.771], [4.804, 2.209, 11.384], [4.433, 6.752, 5.131], [5.133, 9.379, 5.627], [8.721, 9.68, 10.507], [4.862, 5.498, 9.366], [9.432, 5.596, 10.739], [9.645, 0.561, 12.561], [8.955, 9.348, 6.767], [5.798, 9.867, 11.713], [5.259, 4.156, 5.187], [9.908, 7.025, 13.388], [8.796, 9.713, 12.137], [11.013, 1.581, 15.07], [5.052, 1.84, 9.824], [8.082, 5.144, 11.591], [8.358, 6.497, 8.021], [2.099, 9.484, 11.218], [5.842, 3.357, 11.878], [3.29, 2.702, 11.559], [4.256, 7.725, 7.568], [8.928, 6.594, 9.542], [10.242, 6.193, 11.994], [6.817, 6.023, 7.945], [5.101, 0.79, 12.152], [9.621, 8.51, 12.73], [7.198, 9.887, 12.562], [5.962, 0.662, 9.206], [9.848, 2.943, 7.743], [9.446, 10.3, 7.981], [2.478, 8.958, 12.71], [4.066, 5.213, 5.565], [1.862, 2.174, 11.034], [5.896, 3.523, 7.597], [5.955, 1.586, 5.672], [10.474, 4.151, 5.454], [6.244, 3.152, 6.051], [1.408, 8.662, 7.804], [2.59, 8.597, 5.564], [10.284, 9.016, 5.842], [8.441, 7.936, 7.341], [7.293, 3.785, 11.28], [9.864, 1.428, 10.077], [6.064, 0.06, 6.285], [7.864, 3.404, 5.865], [1.165, 8.214, 6.271], [2.559, 4.74, 5.117], [1.379, 4.453, 7.62], [7.502, 1.113, 9.109], [1.854, 0.562, 11.214], [1.242, 4.994, 6.069], [0.971, 6.608, 6.1], [2.502, 6.682, 9.148], [9.731, 1.896, 11.634], [8.9, 0.338, 9.384], [5.933, 9.832, 10.13], [7.083, 3.952, 9.688], [9.262, 3.897, 6.529], [3.867, 6.323, 8.358], [3.157, 9.149, 9.976], [5.434, 0.229, 7.785], [4.122, 8.143, 5.97], [0.938, 8.567, 10.469], [6.134, 4.733, 8.658], [9.126, 5.378, 7.171], [7.634, 10.082, 6.128], [3.843, 5.244, 7.164], [4.357, 1.88, 17.286], [6.199, 7.072, 20.649], [6.198, 9.795, 20.456], [0.95, 1.733, 17.112], [9.698, 7.071, 20.648], [7.95, 4.585, 22.41], [1.106, 7.464, 16.21], [6.53, 3.13, 17.135], [9.701, 9.794, 20.456], [0.948, 2.144, 22.46], [9.699, 3.292, 22.037], [9.715, 4.938, 18.178], [6.028, 4.717, 18.314], [4.448, 4.586, 22.411], [9.697, 1.82, 20.648], [7.926, 7.175, 16.207], [4.448, 7.394, 22.462], [7.948, 2.144, 22.466], [9.674, 9.631, 18.446], [0.923, 0.549, 18.827], [9.85, 6.698, 16.945], [9.7, 8.541, 22.039], [0.949, 7.393, 22.462], [0.95, 9.836, 22.413], [4.496, 3.339, 18.683], [2.791, 4.648, 18.283], [9.821, 0.336, 16.846], [8.061, 8.491, 17.871], [4.218, 7.226, 14.56], [7.975, 0.352, 18.887], [8.549, -0.49, 14.713], [0.948, 4.586, 22.411], [2.699, 3.291, 22.037], [6.581, 0.008, 15.031], [4.39, 5.918, 18.74], [10.339, 3.137, 17.853], [7.948, 9.834, 22.413], [4.646, 9.924, 14.367], [5.055, 8.486, 12.203], [9.7, 4.545, 20.453], [2.498, 3.032, 17.182], [2.7, 9.794, 20.456], [6.199, 4.546, 20.454], [6.199, 1.82, 20.65], [6.301, 6.253, 16.878], [6.199, 3.292, 22.037], [7.948, 5.956, 20.937], [8.583, 6.818, 14.339], [4.436, 4.762, 16.42], [0.999, 5.536, 18.863], [2.699, 1.82, 20.648], [5.982, 0.518, 16.81], [4.449, 2.144, 22.463], [4.448, 0.705, 20.939], [4.316, 7.005, 16.703], [7.949, 7.393, 22.464], [2.698, 4.545, 20.454], [2.699, 8.541, 22.038], [6.496, 4.324, 14.575], [4.607, 2.255, 15.225], [0.948, 5.956, 20.936], [6.2, 8.542, 22.039], [0.947, 0.705, 20.938], [2.698, 7.072, 20.646], [4.449, 9.835, 22.414], [7.717, 1.904, 15.04], [8.664, 4.52, 16.305], [2.812, 9.587, 18.198], [4.494, 0.466, 18.834], [7.948, 0.706, 20.939], [4.448, 5.956, 20.936], [6.354, 9.703, 18.327], [4.707, 8.479, 18.136], [4.728, 3.957, 14.867], [2.92, 8.492, 16.436], [7.489, 3.436, 15.707], [0.71, 6.865, 14.327], [2.449, 6.092, 16.842], [11.155, 9.291, 15.188], [7.89, 5.478, 18.829], [4.001, 8.586, 13.602], [10.134, 0.094, 15.124], [0.914, 8.618, 18.028], [6.599, 8.67, 15.775], [2.778, 0.592, 16.936], [3.745, 4.444, 13.735]]}, "run_times": ["melt and quench of 2 cells with the learned potential PET-MAD, 64 runs (158 atoms): 4,164 to 5,514 s each on 4 vCPUs (AMD EPYC).", "r²SCAN relaxation, 128 runs (158 atoms): 107 to 878 s each on 16 vCPUs (AMD EPYC, Intel Xeon).", "HSE06 single point, 4 runs (158 atoms): 490 to 1,251 s each on 16 vCPUs (AMD EPYC, Intel Xeon)."]}